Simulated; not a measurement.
{"property": "segregation of a dopant, solute or vacancy to a planar fault", "host": "Cu", "host_structure": "fcc", "fault": "extrinsic stacking fault on (1 1 1)", "guest": "Mg on a site of Cu", "series": ["Guests on sites of Cu at the extrinsic stacking fault on (1 1 1) in fcc Cu"], "definition": "A segregation energy is that of the cell with the guest at a site, less that with it at the reference, 12.4 Å from the fault's middle. A negative one means that the fault binds the guest.", "method": "r²SCAN, with plane waves and PAW, in a fixed periodic cell of 156 sites, in which the faults lie 27 Å apart and the guest 8.8 Å from its images. The learned potential PET-MAD, which knows no charge, relaxed 15 starts, with the guest or its neighbours pushed off each site. r²SCAN relaxed every atom, from each ideal site, keeping each start's symmetry. The plane waves faded out smoothly about a cutoff of 450 eV, with Gaussian smearing of 0.2 eV, and energies are taken to zero width. It was relaxed on 4×4×1 k-points, and its energy is on 7×7×2. The DFT code's search for lower electronic states ran on each final structure, on the coarser mesh, and included magnetic ones. PBEsol and RPBE repeated the main sites as single points on r²SCAN's structures, at 360 and 360 eV. The structures were scaled by 0.997 for PBEsol and 1.027 for RPBE, which brings the pure host to that functional's own volume. There is no spin–orbit coupling, and no vibration or temperature. Neighbours are listed out to 3.08 Å, or to 1.22 times the nearest one's distance if that is more.", "known_errors": "No segregation energy has been checked directly. The changes that they imply in an intrinsic fault's energy missed their check against four measured alloys of Cu and Ag, with 5 to 10% of solute: all fell, as measured, but the median error was 75% (8 mJ/m²), and the three of Cu fell too far. Wider or longer cells, or denser k-meshes, moved the energies of ten substitutional solutes in nonmagnetic elemental metals by 0.005 eV (5%) on average, and at most by 0.02. Larger cells weren't tried in compounds. A search with three times the starts and no symmetry changed one of 13 cases drawn at random, none of them an interstitial, by over 0.01 eV. That was Ni in TiN, by 0.06, which can leave its site in several directions. A metal's expansion is an estimate, corrected by the finer mesh's stress and a guessed stiffness, and can differ by 0.05 Å from its relaxed structure's.", "segregation_energy_on_the_site_nearest_the_fault's_middle_eV": {"r2SCAN": -0.028, "PBEsol": -0.029, "RPBE": -0.022}, "agreement": "The methods agree on the sign. They span 0.007, or 27% of their mean size.", "lowest_site_near_the_fault": {"height_ang": -2.07, "segregation_energy_eV": {"r2SCAN": -0.032, "PBEsol": -0.032, "RPBE": -0.026}}, "sites": [{"height_ang": 0.0, "segregation_energy_eV": {"r2SCAN": -0.028, "PBEsol": -0.029, "RPBE": -0.022}, "r2SCAN": {"without_the_guest": {"stacking": "cubic", "neighbours_ang": "12 Cu at 2.529", "bader_charge_e": 0.0}, "neighbours_ang": "6 Cu at 2.575, 6 Cu at 2.589", "move_off_the_site_ang": 0.0, "bader_charge_e": 1.59, "segregation_on_the_coarser_mesh_eV": -0.003}}, {"height_ang": -2.07, "segregation_energy_eV": {"r2SCAN": -0.032, "PBEsol": -0.032, "RPBE": -0.026}, "r2SCAN": {"without_the_guest": {"stacking": "hexagonal", "neighbours_ang": "12 Cu at 2.530", "bader_charge_e": 0.0}, "neighbours_ang": "6 Cu at 2.576, 6 Cu at 2.589", "move_off_the_site_ang": 0.0, "bader_charge_e": 1.59, "segregation_on_the_coarser_mesh_eV": -0.014}}, {"height_ang": -4.14, "segregation_energy_eV": {"r2SCAN": -0.015}, "r2SCAN": {"without_the_guest": {"stacking": "cubic", "neighbours_ang": "9 Cu at 2.528, 3 Cu at 2.532", "bader_charge_e": 0.0}, "neighbours_ang": "6 Cu at 2.575, 6 Cu at 2.588", "move_off_the_site_ang": 0.01, "bader_charge_e": 1.59, "segregation_on_the_coarser_mesh_eV": -0.009}}, {"height_ang": -10.33, "segregation_energy_eV": {"r2SCAN": 0.0}, "r2SCAN": {"without_the_guest": {"stacking": "cubic", "neighbours_ang": "12 Cu at 2.528", "bader_charge_e": 0.0}, "neighbours_ang": "6 Cu at 2.574, 6 Cu at 2.588", "move_off_the_site_ang": 0.0, "bader_charge_e": 1.59, "segregation_on_the_coarser_mesh_eV": 0.0}}, {"height_ang": -12.39, "role": "the reference", "stands_at_eV": 0.0, "r2SCAN": {"without_the_guest": {"stacking": "cubic", "neighbours_ang": "12 Cu at 2.528", "bader_charge_e": 0.0}, "neighbours_ang": "6 Cu at 2.575, 6 Cu at 2.588", "move_off_the_site_ang": 0.0, "bader_charge_e": 1.59}}], "change_in_the_fault's_energy_for_each_percent_of_those_sites_mJ_per_m2": {"about": "It's an estimate for dilute guests spread at random, with no segregation. One part sums the energies on the 5 atomic planes of Cu nearest the fault, and is uncertain by about 0.7, from the reference alone. The other is from the fault's own stress, as each per cent changes the lattice by +0.158%, taken as alike along all axes.", "r2SCAN": -3.0, "its_parts": {"from_the_sites": -3.5, "from_the_lattice": 0.5}}, "relaxation_volume_at_the_reference_from_the_cell's_pressure_r2SCAN_ang3": 5.4, "clean_fault_r2SCAN": {"energy_mJ_per_m2": 52.7, "expansion_along_the_normal_ang": 0.01, "volume_for_each_site_ang3": 11.43}, "perfect_crystal_r2SCAN": {"space_group": "Fm-3m (225)", "unstrained_cell_to_which_the_indices_refer": {"a_ang": 3.576, "b_ang": 3.576, "c_ang": 3.576, "alpha": 90.0, "beta": 90.0, "gamma": 90.0}, "bulk_modulus_at_fixed_shape_and_sites_GPa": 162}, "structures_r2SCAN": {"about": "The atoms are those nearest the guest, in Å from it, with z along the fault's normal.", "cell_ang": [[7.585, -4.379, 0.0], [0.0, 8.759, 0.0], [0.0, 0.0, 26.848]], "at_a_height_of_0.0_ang": ["Mg 0.000 0.000 0.000", "Cu 1.288 2.230 0.000", "Cu 2.575 0.000 0.000", "Cu -1.288 -2.230 0.000", "Cu 1.288 -2.230 0.000", "Cu -2.575 0.000 0.000", "Cu -1.288 2.230 0.000", "Cu -1.293 -0.746 -2.115", "Cu 0.000 1.493 -2.115", "Cu -1.293 0.746 2.115", "Cu 1.293 -0.746 -2.115", "Cu 0.000 -1.493 2.115", "Cu 1.293 0.746 2.115", "Cu -2.515 -1.452 2.070", "Cu 2.515 1.452 -2.070", "Cu 2.515 -1.452 2.070", "Cu 0.000 -2.904 -2.070", "Cu 0.000 2.904 2.070", "Cu -2.515 1.452 -2.070", "Cu 0.000 0.000 -4.153", "Cu 0.000 0.000 4.153", "Cu 3.793 2.190 0.000", "Cu 0.000 4.379 0.000", "Cu 3.793 -2.190 0.000", "Cu -1.263 3.662 -2.078", "Cu -2.540 2.925 2.078", "Cu 2.540 -2.925 -2.078", "Cu 1.263 -3.662 2.078"], "at_the_reference": ["Mg 0.000 0.000 0.000", "Cu 1.287 2.230 0.000", "Cu 2.575 0.000 0.000", "Cu -1.287 -2.230 0.000", "Cu 1.287 -2.230 0.000", "Cu -2.575 0.000 0.000", "Cu -1.287 2.230 0.000", "Cu 1.291 0.745 -2.116", "Cu -1.291 -0.745 2.116", "Cu 1.291 -0.745 2.116", "Cu 0.000 -1.490 -2.116", "Cu 0.000 1.490 2.116", "Cu -1.291 0.745 -2.116", "Cu 2.515 1.452 2.065", "Cu 0.000 -2.904 2.065", "Cu -2.515 1.452 2.065", "Cu -2.515 -1.452 -2.066", "Cu 2.515 -1.452 -2.066", "Cu 0.000 2.904 -2.066", "Cu 3.793 2.190 0.000", "Cu 0.000 -4.379 0.000", "Cu -3.793 2.190 0.000", "Cu 2.541 -2.924 2.075", "Cu 1.262 -3.663 -2.075", "Cu -1.262 3.663 2.075", "Cu -2.541 2.924 -2.075", "Cu 1.264 0.730 4.153", "Cu -1.264 -0.730 -4.153", "Cu 0.000 -1.460 4.153", "Cu 1.264 -0.730 -4.153"]}, "run_times": ["r²SCAN relaxation of the perfect crystal, in the DFT code (1 atoms): 12 s on 8 vCPUs (AMD EPYC).", "r²SCAN relaxation of a fault, with single points of it and of the perfect crystal, in the DFT code (13 atoms): 270 s on 16 vCPUs (AMD EPYC).", "a search of a guest's sites and forms on the learned potential PET-MAD (156 atoms): 76 s on 16 vCPUs (AMD EPYC).", "r²SCAN runs of the wide cell without a guest, in the DFT code, 2 runs (156 atoms): 104 to 492 s each on 16 vCPUs (Intel Xeon).", "r²SCAN relaxation and single point of a guest at one site, in the DFT code, 5 runs (156 atoms): 1,240 to 2,889 s each on 16 vCPUs (AMD EPYC, AMD EPYC 9755, Intel Xeon).", "PBEsol search for the perfect crystal's volume, in the DFT code (1 atoms): 4 s on 8 vCPUs (AMD EPYC).", "PBEsol single points on r²SCAN's structures, in the DFT code, 3 runs (156 atoms): 596 to 814 s each on 16 vCPUs (Intel Xeon, Intel Xeon 6975P-C).", "RPBE search for the perfect crystal's volume, in the DFT code (1 atoms): 6 s on 8 vCPUs (AMD EPYC).", "RPBE single points on r²SCAN's structures, in the DFT code, 3 runs (156 atoms): 343 to 446 s each on 16 vCPUs (AMD EPYC)."]}